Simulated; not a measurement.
{"formula": "Li2TaNbO6", "space_group": "R3", "property": "point defect", "of": {"defect": "Li vacancy", "site": ["Li", "3a", 0, 0, 0]}, "method": {"name": "HSE06 supercell at one k-point, with the atoms relaxed from where r²SCAN left them after a search in PBEsol, and corrected for its size, with r²SCAN's changes of energy in a larger supercell of 190 atoms", "program": "VASP 6.6.1, with our DFT code for the band gap and the permittivities, and pydefect 0.10.1 for the correction", "known_error": "This sort of defect wasn't checked systematically, but donors' levels deeper than 0.1 eV were 0.3 eV from measured ones on average, and anion vacancies' 0.5 eV; those tests had no larger supercell and no relaxation in the hybrid."}, "notes": ["Only the nearest neighbours are listed, so longer bonds may be left out. An element's sites are numbered in the order in which the structure lists them.", "In such a compound of Nb and Ta, HSE06's gap may be too wide as well as too narrow, and the levels' depths err with it.", "The remaining notes are on the crystal's structure and ground state.", "In a wide-gap oxide of Ti, V, Nb, Ta, Mo or W, the gap in r²SCAN is typically 0 to 15% below the measured edge of absorption, by our tests."], "caution": "Some of these results are doubtful; see the notes after them.", "structure": {"cell": {"a": 5.136, "c": 13.84}, "sites": [["Li", "3a", 0, 0, 0], ["Li", "3a", 0, 0, 0.4965], ["Ta", "3a", 0, 0, 0.7152], ["Nb", "3a", 0, 0, 0.2159], ["O", "9b", 0.0456, 0.3437, 0.7814], ["O", "9b", 0.0466, 0.7029, 0.2817]], "relaxed_in": "r²SCAN", "starting_structure": "an ordered model of a disordered alloy, made by putting other elements into a structure from the Materials Project or the Crystallography Open Database and relaxing it with the learned potential PET-OMat"}, "values": {"host_band_gap_eV": 5.15, "stable_charges": null, "transition_levels": [{"charges": "+2/-1", "above_valence_band_eV": null, "below_conduction_band_eV": null}]}, "ground_state": {"method": "r²SCAN", "program": "our DFT code", "energy_above_hull_meV_per_atom": 2, "magnetic_order": "none"}, "notes_on_the_results": {"notes": ["Charges from +3 to −1 were calculated, in a supercell of 80 atoms whose images lie 10.3 Å apart. There, at one mean-value k-point, away from Γ, VASP relaxed 28 defect structures with PBEsol, and then, with r²SCAN, the best at each charge that the defect held. A relaxation stops, often at its first step in the second functional, once it is predicted to gain under 4 meV more in the first or 8 meV in the second, and that gain is counted. One that runs out of steps may have up to 50 meV left. The size correction (after Kumagai and Oba) uses a static permittivity of 29 to 41 by axis. Each of two sites of Li had its own search through the charges. The numbers here are for the site Li1, on which the defect costs least in r²SCAN, to within 0.1 eV, in mid-gap.", "VASP then relaxed the perfect cell and six of the defect's structures in HSE06, on the same lattice. The perfect cell's atoms moved by up to 0.02 Å, which gained 0.12 eV, and the defect's structures were given the same moves beforehand. The valence-band top is the perfect cell's highest level, moved by r²SCAN's step from its k-point to the true top. The gap of 5.15 eV is HSE06's by our DFT code on r²SCAN's structure, plus the 0.05 eV by which relaxing widened it at the cell's k-point. These values leave out spin–orbit coupling, which narrows the ground state's gap by 0.07 eV.", "The study in r²SCAN has these doubts. The closed shell at a charge of +1 came out unstable beside a stable open one, from whose structure it wasn't started. So a lower form or spin of it may have been missed, and its energy and levels aren't settled. The hybrid started only from its structures, so a level beside a charge of +1 isn't settled here either.", "With r²SCAN, VASP also relaxed the states that are stable or nearly so in a larger supercell, of 190 atoms whose images lie 13.7 Å apart, and corrected them likewise. That changed their energies by −0.09 eV at +2, −0.02 eV at +1, 0.00 eV at 0 and −0.01 eV at −1. HSE06 wasn't run in that cell, and its energies at those charges are given the same changes.", "As the Fermi level rises through the gap, the defect's charge seems to go from +2 to −1. (+2/−1) isn't settled, and came out 1.05 eV above the valence-band top and 4.11 eV below the conduction-band bottom. It takes more than one electron at once (negative U), and there the charge +1 lies 0.23 eV higher and 0 lies 0.20 eV higher.", "Counting from the valence-band top, the study from r²SCAN's energies, in HSE06's gap of 5.10 eV on r²SCAN's structure, has (+2/−1) at 0.94 eV. Not all of that study's levels are settled.", "At a charge of −1, its 6 nearest O (at first 2.07 to 2.25 Å away) move about 0.1 Å outwards. At a charge of +2, with one unpaired electron and 91% of the atoms' spin on two O, its 6 nearest O (at first 2.07 to 2.25 Å away) move by up to 0.2 Å outwards and 0.4 Å inwards.", "At a charge of +1 it can rearrange, but the best such structure that was found misses being stable by 0.23 eV where it comes nearest: one O atom nearby moves 1.0 Å towards the site, and then has 1 O at 1.48 Å.", "At a charge of +3 the run of a structure that isn't among the stable ones in r²SCAN didn't finish soundly, and is left out.", "The defect's own relaxation in HSE06 gained 0.05 eV at +2, 0.03 eV at +1, 0.06 eV at 0 and 0.00 eV at −1.", "The following capture's numbers are only for information, and aren't settled, since one of its two states isn't counted as stable. At a charge of 0 the defect can capture an electron from the conduction-band bottom, which frees 4.31 eV. The atoms then move, by 3.3 amu^½ Å in mass-weighted distance, and give 1.58 eV to phonons, so the emission peaks at 2.73 eV. Of that relaxation, 0.39 eV is the correction for the cell's size, mostly for the ions' polarisation beyond it. The motion and its forces are only those within the cell. By the forces that set off that motion, the phonons' mean energy is 57 meV, and so the Huang–Rhys factor is 28. That makes the band 0.70 eV wide at half its height in the cold, and 0.79 eV at 300 K. The two states' parabolas cross 1.2 eV up, which is the classical barrier to capture without light. Any error in HSE06's gap passes into these energies. This capture is at the level (0/−1), 0.84 eV above the valence-band top and 4.31 eV below the conduction-band bottom. That isn't among the levels above, since the state at a charge of 0 misses being stable by 0.20 eV where it comes nearest. In that state, with one unpaired electron and 71% of the atoms' spin on one O, its 6 nearest O (at first 2.07 to 2.25 Å away) move about 0.1 Å outwards.", "The levels on the other site are only for information, and are from r²SCAN's energies in the first supercell, counted from HSE06's valence-band top. On Li2 it costs 0.03 eV more in mid-gap, and has (+2/−1) at 0.92 eV."]}, "run_times": {"this_property": ["Our DFT code, r²SCAN single point (10 atoms, 98 k-points): 5 s on 4 vCPUs (AMD EPYC).", "Our DFT code, HSE06 single point with band energies (10 atoms, 4×4×4 k-mesh, bands at 6 k-points): 18 s on 16 vCPUs (AMD EPYC).", "Our DFT code, r²SCAN single point with band energies (10 atoms, 6×6×6 k-mesh, bands at 4 k-points): 12 s on 4 vCPUs (Intel Xeon Platinum 8488C).", "Our DFT code, r²SCAN DFPT Γ-point phonons, permittivity and Born charges with their ground state (10 atoms, 98 k-points, further k-points of its own for the field's response): 14 s on 16 vCPUs (AMD EPYC).", "pydefect, finite-size charge corrections, 54 runs: 2 to 3 s each on 4 vCPUs, summing to 2.1 min.", "Its runs, timed or not, include those on the perfect crystal, and the semilocal search for the defect's structures."]}}